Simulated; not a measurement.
{"title": "Si₃H₈(g) → Si₂H₅* + SiH₃*, at the two atoms of one dimer (bare Ge and bare Ge) on otherwise H-covered Ge(001)-2×1", "sort": "dissociative adsorption", "process": "epitaxy on Ge from the vapour, or its doping, pretreatment or contamination", "equation": "Si₃H₈(g) → Si₂H₅* + SiH₃*", "surface": "H-covered Ge(001)-2×1: rows of dimers, eight to a cell. Each dangling bond bears H, except at the reacting site. The site is the two atoms of one dimer (Ge and Ge), which are bare. What it costs to uncover a site isn't counted. In the equation, * marks a group on the surface.", "molecules": ["trisilane"], "series": [{"series": "dissociative adsorption, as the reaction changes (crystal: Ge; face: (001)-2×1; cover of the other sites: H; at the two atoms of one dimer (bare Ge and bare Ge))", "what_changes": "the reaction", "here": "Si₃H₈(g) → Si₂H₅* + SiH₃*"}, {"series": "dissociative adsorption, as the crystal changes (reaction: Si₃H₈(g) → Si₂H₅* + SiH₃*; face: (001)-2×1; cover of the other sites: H; site: the two atoms of one dimer)", "what_changes": "the crystal", "here": "Ge, at the two atoms of one dimer (bare Ge and bare Ge)"}, {"series": "dissociative adsorption, as the face changes (reaction: Si₃H₈(g) → Si₂H₅* + SiH₃*; crystal: Ge; cover of the other sites: H)", "what_changes": "the face", "here": "(001)-2×1, at the two atoms of one dimer (bare Ge and bare Ge)"}, {"series": "dissociative adsorption, as the cover of the other sites changes (reaction: Si₃H₈(g) → Si₂H₅* + SiH₃*; crystal: Ge; face: (001)-2×1; at the two atoms of one dimer (bare Ge and bare Ge))", "what_changes": "the cover of the other sites", "here": "H"}, {"series": "dissociative adsorption, as the site's atoms change (reaction: Si₃H₈(g) → Si₂H₅* + SiH₃*; crystal: Ge; face: (001)-2×1; cover of the other sites: H; site: the two atoms of one dimer)", "what_changes": "the site's atoms", "here": "at the two atoms of one dimer (bare Ge and bare Ge)"}], "method": {"slab": "The slab has 7 atomic layers, and was built at the bulk's r²SCAN+rVV10 lattice constants. Its lowest two layers are held, as is the underside's ending of H. The top's reconstruction and cover were chosen, and weren't tested against others. For this record DFT relaxed all but the 64 held atoms of the slab's 158 (Ge₁₁₂H₄₆), in a periodic cell of 16.00 by 16.00 Å at 90° (2.56 nm²) that is 27.5 Å high.", "dft": "Plane-wave PAW DFT in our DFT code, with a cutoff of 510 eV (around which the plane waves fade out), the single k-point (0.25, 0.25), Gaussian smearing of 0.02 eV and a dipole correction. Each gas is one molecule in a box, at the same cutoff. Structures were converged on r²SCAN+rVV10's own forces, to 0.03 eV/Å unless a doubt says otherwise, by our optimiser, in which a learned potential only chooses the next point. Each energy is then a single point with a search for lower electronic states, magnetic ones included. The values in HSE06-D3(BJ), rev-vdW-DF2 and RPBE are such single points on r²SCAN+rVV10's structures, and not those methods' own minima or saddles. RPBE has no dispersion term, so can put a state that dispersion binds, as it does a large adsorbed molecule, far too high.", "search": "Paths were searched with the potential PET-MAD (PET-MAD-S 1.6, learned from r²SCAN without spin), with D3(BJ) added. From 2 choices of reacting atoms it relaxed 112 poses with the bonds half made, tried to climb from 18 of them to saddles, and drove the bonds from 10 other starts, and found 11 paths, repeats included. 3 of the lowest paths were then tried in DFT. The record gives one that runs downhill from the gas if there is one, and otherwise the lowest, preferring those without side reactions. Each saddle has a negative curvature in DFT, and was followed down on both sides. A lower path, or another reaction altogether, may exist. Any barrier between the gas and the path's start wasn't searched for in DFT.", "clusters": "A value “on a cluster” is the slab's in HSE06-D3(BJ), plus the named method's less HSE06-D3(BJ)'s on H20Ge9Si3, which is cut from each structure around the reacting atoms, with H on its 12 cut bonds. A gas is its own cluster. Those runs are our DFT code's, all-electron and scalar-relativistic, with the functionals in x2c-TZVPPall with added diffuse functions, and with no counterpoise correction. Whatever the cluster leaves out, such as most of a molecule's binding by dispersion, stays the hybrid's. As a test of the cut, the change from r²SCAN+rVV10 to HSE06-D3(BJ) in the barrier differs by 0.08 eV between cluster and slab, or 25% of that value.", "zero_point_terms": "They are harmonic, from the vibrations of 17 atoms at and around the reacting bonds, with all the others held. Each is for r²SCAN+rVV10's own states, and needn't suit a method whose value is between others.", "warnings": "The optimiser's points go through the program's interface for dynamics, which can warn of a trajectory's energy whenever the search jumps to an unrelated structure. A real change of electronic state at a given structure shows against its single point, and is then listed as a doubt."}, "known_errors": ["This sort of step missed our check against measurements. Against 3 measured activation energies of hydrides' and HCl's sticking on Si(001) and Ge(001), with zero-point terms added and the lowest of our mechanisms for each, r²SCAN+rVV10 was off by 0.33 eV on average (98% of their mean size), and too low in each. On the same structures the error was 0.26 eV (77%) in HSE06-D3(BJ), 0.21 eV (62%) in rev-vdW-DF2, 0.19 eV (57%) in RPBE. An apparent activation energy of sticking is only a rough measure of the saddle's energy from the gas.", "In 94 random steps of this kind, a second search with two to four times the tries found a path more than 0.1 eV lower, or one with no barrier, in 6, where barriers averaged 1.0 eV. Six slower ones hadn't ended, and neither search can find a mechanism that wasn't among its routes.", "On our structures, mostly of non-metals, VASP's single points repeated 133 of r²SCAN+rVV10's barriers to 0.008 eV on average (1% of their mean size), and 159 reaction energies to 0.012 eV (1%). A finer k-mesh moved such values by under 0.01 eV on average (under 1%), and by 0.17 eV at most.", "Energies are electronic ones, extrapolated to no smearing, with no zero-point, thermal or entropy terms and no spin–orbit coupling. They hold for this slab and coverage, and the slab's size wasn't varied for this case."], "doubts": ["Some of these results are doubtful; see the notes after them."], "reacting_bonds": {"site_and_mechanism": "Si₂H₅ goes to a surface Ge atom and SiH₃ to the other", "bonds_to_form": ["Si159–Ge11", "Si160–Ge12"], "bonds_to_break": ["Si159–Si160"]}, "outcome": "One saddle was found on the path.", "values": [{"quantity": "barrier", "definition": "The energy of the saddle less that of the adsorbed complex. The path itself starts 0.10 eV above the latter, and no barrier between those two was calculated.", "eV": {"r²SCAN+rVV10": 0.31, "HSE06-D3(BJ)": 0.21, "rev-vdW-DF2": 0.34, "RPBE": 0.82, "ωB97M-V on a cluster": 0.26}, "agreement": "The slab's 3 methods with dispersion span 0.13 eV, or 42% of r²SCAN+rVV10's value.", "zero_point_term_to_add_eV": {"r²SCAN+rVV10": 0.02}}, {"quantity": "saddle's energy from the gas", "definition": "The energy of the saddle less that of the reactants apart. It's negative where the saddle lies below the gas's level.", "eV": {"r²SCAN+rVV10": -0.21, "HSE06-D3(BJ)": -0.51, "rev-vdW-DF2": -0.14, "RPBE": 0.99, "ωB97M-V on a cluster": -0.4}, "agreement": "The slab's 3 methods with dispersion agree on the sign, and span 0.37 eV, or 176% of r²SCAN+rVV10's value. RPBE, without dispersion, has the opposite sign to r²SCAN+rVV10.", "zero_point_term_to_add_eV": {"r²SCAN+rVV10": 0.04}}, {"quantity": "reverse barrier, with further reactions", "definition": "The energy of the saddle less that of the path's end. It isn't that of the equation as written, since other bonds have changed too (in the path's end, Ge11–Si160 formed).", "eV": {"r²SCAN+rVV10": 0.25, "HSE06-D3(BJ)": 0.25, "rev-vdW-DF2": 0.19, "RPBE": 0.17, "ωB97M-V on a cluster": 0.29}, "agreement": "The slab's 3 methods with dispersion span 0.06 eV, or 24% of r²SCAN+rVV10's value.", "zero_point_term_to_add_eV": {"r²SCAN+rVV10": 0.0}}, {"quantity": "largest rise", "definition": "Each method's own largest rise from one state to a later one, between the reactants and the products, among the states that it calculated. In r²SCAN+rVV10 it's from the adsorbed complex to the saddle.", "eV": {"r²SCAN+rVV10": 0.31, "HSE06-D3(BJ)": 0.21, "rev-vdW-DF2": 0.34, "RPBE": 0.99, "ωB97M-V on a cluster": 0.26}, "agreement": "The slab's 3 methods with dispersion span 0.13 eV, or 42% of r²SCAN+rVV10's value.", "zero_point_term_to_add_eV": {"r²SCAN+rVV10": 0.02}}, {"quantity": "adsorption energy", "definition": "The energy of the adsorbed complex less that of the reactants apart. It's negative where the gas binds, before it reacts. Only places near the reacting sites were searched.", "eV": {"r²SCAN+rVV10": -0.52, "HSE06-D3(BJ)": -0.72, "rev-vdW-DF2": -0.47, "RPBE": 0.17, "ωB97M-V on a cluster": -0.66}, "agreement": "The slab's 3 methods with dispersion agree on the sign, and span 0.25 eV, or 48% of r²SCAN+rVV10's value. RPBE, without dispersion, has the opposite sign to r²SCAN+rVV10.", "zero_point_term_to_add_eV": {"r²SCAN+rVV10": 0.02}}, {"quantity": "reaction energy, with further reactions", "definition": "The energy of the path's end less that of the reactants apart. It's negative where the step releases energy. The product is the minimum in which this path ends, and may not be the lowest. It isn't that of the equation as written, since other bonds have changed too (in the path's end, Ge11–Si160 formed).", "eV": {"r²SCAN+rVV10": -0.46, "HSE06-D3(BJ)": -0.76, "rev-vdW-DF2": -0.33, "RPBE": 0.82, "ωB97M-V on a cluster": -0.69}, "agreement": "The slab's 3 methods with dispersion agree on the sign, and span 0.43 eV, or 93% of r²SCAN+rVV10's value. RPBE, without dispersion, has the opposite sign to r²SCAN+rVV10.", "zero_point_term_to_add_eV": {"r²SCAN+rVV10": 0.04}}, {"quantity": "reaction energy to the lowest product found", "definition": "The same equation's energy, to the lowest product of a separate search over sites and conformers, which a learned potential proposed and DFT relaxed. No path to that product was calculated. This case's series take this value. Its route or site, before it relaxed: Si₂H₅ goes to a surface Ge atom and SiH₃ to the other. In it Ge11 is bonded to Si160, Ge23, Ge27 and Ge12; Ge12 is bonded to Si159, Ge28, Ge24 and Ge11; Si159 is bonded to H169, H168, Si164 and Ge12; Si160 is bonded to H163, H162, H161 and Ge11.", "eV": {"r²SCAN+rVV10": -2.23, "HSE06-D3(BJ)": -2.5, "rev-vdW-DF2": -1.87, "RPBE": -1.04}, "agreement": "The slab's 3 methods with dispersion agree on the sign, and span 0.63 eV, or 28% of r²SCAN+rVV10's value. RPBE, without dispersion, has the same sign as r²SCAN+rVV10."}], "rate_constants": {"about": "log₁₀ of rates in s⁻¹ over one saddle at one site, by harmonic transition-state theory. Each takes its method's energies, and r²SCAN+rVV10's quantum vibrations of the atoms that the zero-point terms cover, with those under 50 cm⁻¹ raised to that. The spread is that of the methods with dispersion. It isn't the whole error, since tunnelling, other paths, anharmonic motion and the other atoms' entropy are left out. None is given where a barrier is too low for the theory, or from a molecule that the method binds by under 3kT. They haven't been checked against measurements, and aren't rates of growth or etching.", "tables": [{"of": "From the gas over the saddle. It's for a free site and an ideal gas at 1 Torr, and holds while adsorbed molecules mostly desorb again. None is given where they would mostly fill the site.", "rates": [{"celsius": 300, "log10_per_second": {"r²SCAN+rVV10": 1.1, "HSE06-D3(BJ)": 3.7, "rev-vdW-DF2": 0.4, "RPBE": -9.5, "ωB97M-V on a cluster": 2.7}, "spread_in_decades": 3.3}, {"celsius": 400, "log10_per_second": {"r²SCAN+rVV10": 0.9, "HSE06-D3(BJ)": 3.2, "rev-vdW-DF2": 0.4, "RPBE": -8.1, "ωB97M-V on a cluster": 2.3}, "spread_in_decades": 2.8}, {"celsius": 500, "log10_per_second": {"r²SCAN+rVV10": 0.8, "HSE06-D3(BJ)": 2.8, "rev-vdW-DF2": 0.3, "RPBE": -7.0, "ωB97M-V on a cluster": 2.0}, "spread_in_decades": 2.5}]}, {"of": "From the adsorbed complex over the saddle. The molecule can desorb instead, so this doesn't rank gases by how readily they react.", "rates": [{"celsius": 300, "log10_per_second": {"r²SCAN+rVV10": 8.6, "HSE06-D3(BJ)": 9.5, "rev-vdW-DF2": 8.4, "RPBE": null, "ωB97M-V on a cluster": 9.0}, "spread_in_decades": 1.1}, {"celsius": 400, "log10_per_second": {"r²SCAN+rVV10": 9.0, "HSE06-D3(BJ)": 9.8, "rev-vdW-DF2": 8.8, "RPBE": null, "ωB97M-V on a cluster": 9.4}, "spread_in_decades": 1.0}, {"celsius": 500, "log10_per_second": {"r²SCAN+rVV10": 9.4, "HSE06-D3(BJ)": 10.0, "rev-vdW-DF2": 9.2, "RPBE": null, "ωB97M-V on a cluster": 9.7}, "spread_in_decades": 0.8}]}]}, "states": {"about": "All of these are r²SCAN+rVV10's, unless a key names another method. An atom's number is its place in the cell, and a bonded neighbour is any atom within about 1.3 times the sum of the covalent radii, which at a saddle can be a mere contact. Energies count from the surface before the step, with any arriving gas far away. An imaginary wavenumber is from DFT's curvature along a direction that the optimiser's model gave, so its size is a lower limit. Stiff vibrations are the harmonic ones above 1300 cm⁻¹, of the atoms around the reacting bonds alone. Bader's charges are left out where their basins were doubtful, and on a slab with covalent bonds between like atoms, where their signs can mislead. Löwdin's are on another scale, and are too positive by the electrons that their orbitals miss, as their mean shows. A slab's gap and edges are those of the whole thin slab at its k-points, surface states and underside included, so they aren't the material's own. Those points omit Γ, so they can overstate even the slab's gap, and serve only to compare states. Where a molecule has no bound empty level, its LUMO is a state of its box. The dipole is the whole cell's, and is positive where its positive end is on top.", "in_order": [{"state": "the surface before the step", "is": "a minimum", "bonded_neighbours_Å": {"Ge11": "Ge23 2.43, Ge27 2.44, Ge12 2.50", "Ge12": "Ge11 2.50, Ge28 2.52, Ge24 2.52"}, "loewdin_charges_e": {"Ge11": 0.21, "Ge12": -0.1, "mean of all atoms": 0.03}, "gap_eV": {"r²SCAN+rVV10": 1.12, "HSE06-D3(BJ)": 1.5}, "band_edges_from_the_vacuum_eV": {"r²SCAN+rVV10": {"highest_filled": -5.08, "lowest_empty": -3.97}, "HSE06-D3(BJ)": {"highest_filled": -5.24, "lowest_empty": -3.74}}, "dipole_e_Å": 0.15}, {"state": "the arriving gas", "is": "a molecule of Si₃H₈", "lengths_Å": {"Si159–Si160": 2.34}, "stiff_vibrations_per_cm": [2191, 2198, 2209, 2213, 2217, 2218, 2220, 2222], "bonded_neighbours_Å": {"Si159": "H169 1.49, H168 1.49, Si160 2.34, Si164 2.34", "Si160": "H161 1.48, H163 1.49, H162 1.49, Si159 2.34"}, "loewdin_charges_e": {"Si159": 0.24, "Si160": 0.4, "mean of all atoms": 0.05}, "homo_lumo_gap_eV": {"r²SCAN+rVV10": 6.35, "HSE06-D3(BJ)": 6.88}}, {"state": "the adsorbed complex", "is": "a minimum off the path, the lowest that was found with the gas whole, which may lie at another site", "energy_eV": -0.52, "lengths_Å": {"Si159–Si160": 2.35, "H168–Ge11": 1.92, "Si159–Ge11": 3.08}, "stiff_vibrations_per_cm": [1822, 2204, 2209, 2215, 2223, 2229, 2231, 2244], "bonded_neighbours_Å": {"Ge11": "H168 1.92, Ge27 2.45, Ge23 2.45, Ge12 2.55", "Si159": "H169 1.48, H168 1.55, Si164 2.34, Si160 2.35", "Si160": "H163 1.48, H161 1.48, H162 1.49, Si159 2.35", "H168": "Si159 1.55, Ge11 1.92"}, "loewdin_charges_e": {"Ge11": 0.19, "Si159": 0.29, "Si160": 0.41, "H168": -0.05, "mean of all atoms": 0.03}, "gap_eV": {"r²SCAN+rVV10": 1.52, "HSE06-D3(BJ)": 1.92}, "dipole_e_Å": 0.53, "other_bonds_since_the_reactants": "Ge11–H168 formed"}, {"state": "the path's start", "is": "a minimum", "energy_eV": -0.43, "lengths_Å": {"Si159–Ge11": 3.93, "Si160–Ge12": 4.16, "Si159–Si160": 2.35}}, {"state": "the saddle", "is": "a saddle", "energy_eV": -0.21, "lengths_Å": {"Si159–Ge11": 2.81, "Si160–Ge12": 3.38, "Si159–Si160": 2.5}, "angles_deg": {"Si160–Si159–Ge11": 61, "Si159–Si160–Ge12": 115}, "imaginary_wavenumber_per_cm": 95, "stiff_vibrations_per_cm": [2123, 2193, 2205, 2216, 2224, 2226, 2240, 2259], "bonded_neighbours_Å": {"Ge11": "Ge23 2.46, Ge27 2.47, Ge12 2.63, Si160 2.72, Si159 2.81", "Ge12": "Ge28 2.52, Ge24 2.52, Ge11 2.63", "Si159": "H168 1.48, H169 1.49, Si164 2.35, Si160 2.50, Ge11 2.81", "Si160": "H161 1.48, H163 1.48, H162 1.50, Si159 2.50, Ge11 2.72"}, "loewdin_charges_e": {"Ge11": 0.09, "Ge12": -0.1, "Si159": 0.3, "Si160": 0.46, "mean of all atoms": 0.03}, "gap_eV": {"r²SCAN+rVV10": 1.4, "HSE06-D3(BJ)": 1.8}, "dipole_e_Å": 0.4}, {"state": "the path's end", "is": "a minimum", "energy_eV": -0.46, "lengths_Å": {"Si159–Ge11": 2.4, "Si160–Ge12": 2.89, "Si159–Si160": 3.28}, "stiff_vibrations_per_cm": [2111, 2185, 2202, 2208, 2209, 2220, 2224, 2239], "bonded_neighbours_Å": {"Ge11": "Si159 2.40, Si160 2.48, Ge23 2.47, Ge27 2.49, Ge12 2.97", "Ge12": "Ge28 2.49, Ge24 2.50, Ge11 2.97, Si160 2.89", "Si159": "H168 1.48, H169 1.49, Si164 2.34, Ge11 2.40", "Si160": "H161 1.48, H163 1.48, H162 1.50, Ge11 2.48, Ge12 2.89"}, "loewdin_charges_e": {"Ge11": -0.12, "Ge12": 0.02, "Si159": 0.32, "Si160": 0.48, "mean of all atoms": 0.03}, "gap_eV": {"r²SCAN+rVV10": 1.32, "HSE06-D3(BJ)": 1.71}, "dipole_e_Å": 0.25, "other_bonds_since_the_reactants": "Ge11–Si160 formed"}]}, "structures": {"about": "Positions in Å of the reacting groups and the atoms that hold them, with the vacuum along +z. The slab is periodic in its plane, so two bonded atoms may be printed a cell apart. The minima and saddles are r²SCAN+rVV10's.", "the path's start": "Ge11 9.11 8.00 14.97; Ge12 11.50 8.00 15.73; Ge23 8.12 5.97 14.05; Ge24 11.89 6.10 14.12; Ge27 8.10 10.04 14.09; Ge28 11.89 9.90 14.13; Si159 6.51 7.43 17.86; Si160 8.69 7.25 18.71; H161 9.44 8.50 18.47; H162 8.57 7.05 20.18; H163 9.45 6.11 18.13; Si164 5.84 9.68 18.01; H165 4.45 9.82 18.50; H166 6.75 10.42 18.93; H167 5.94 10.30 16.66; H168 6.43 7.01 16.43; H169 5.61 6.55 18.64", "the saddle": "Ge11 8.98 7.98 15.16; Ge12 11.54 8.00 15.75; Ge23 8.14 5.95 14.03; Ge24 11.88 6.11 14.12; Ge27 8.13 10.03 14.07; Ge28 11.89 9.89 14.12; Si159 6.68 7.93 16.77; Si160 8.92 7.76 17.87; H161 9.66 9.02 18.08; H162 7.99 7.60 19.04; H163 9.73 6.53 17.80; Si164 6.04 9.87 17.93; H165 4.79 9.64 18.69; H166 7.12 10.29 18.86; H167 5.83 10.93 16.91; H168 6.14 7.99 15.39; H169 6.22 6.64 17.36", "the path's end": "Ge11 8.68 7.96 15.41; Ge12 11.64 8.01 15.66; Ge23 8.16 5.97 14.05; Ge24 11.88 6.09 14.09; Ge27 8.18 10.02 14.10; Ge28 11.89 9.92 14.08; Si159 6.55 7.93 16.52; Si160 9.61 7.65 17.69; H161 10.21 8.88 18.25; H162 8.37 7.39 18.49; H163 10.43 6.43 17.84; Si164 6.19 9.76 17.93; H165 5.04 9.53 18.84; H166 7.40 10.04 18.74; H167 5.91 10.94 17.07; H168 5.67 8.04 15.33; H169 6.31 6.61 17.16"}, "notes_on_the_results": {"doubts": ["At the path's end both halves lie nearest to Ge11, for the atoms' sizes. So one hasn't wholly moved to its own site, and the way on to there wasn't calculated.", "By the path's end, Ge11–Si160 formed too. The equation doesn't show that, and the energies include it."]}, "run_times": ["relaxations with the learned potential PET-MAD and D3(BJ) (158 atoms): 27 s on 8 vCPUs (Intel Xeon).", "search for the step's paths with the learned potential PET-MAD and D3(BJ) (169 atoms): 3,585 s on 16 vCPUs (Intel Xeon).", "r²SCAN+rVV10 relaxation in our DFT code, with the learned potential PET-MAD choosing the steps, 7 runs (158 to 169 atoms): 108 to 1,033 s each on 16 vCPUs (AMD EPYC, Intel Xeon).", "r²SCAN+rVV10 single point in our DFT code, with a search for lower electronic states, 10 runs (158 to 169 atoms): 256 to 932 s each on 16 vCPUs (AMD EPYC, Intel Xeon).", "r²SCAN+rVV10 relaxation of a molecule in our DFT code, with the learned potential PET-MAD choosing the steps (11 atoms): 22 s on 8 vCPUs (AMD EPYC).", "r²SCAN+rVV10 single point of a molecule in our DFT code, with a search for lower electronic states (11 atoms): 31 s on 8 vCPUs (AMD EPYC).", "r²SCAN+rVV10 search for saddles and their ends in our DFT code, with the learned potential PET-MAD choosing the steps (169 atoms): 1,975 s on 16 vCPUs (AMD EPYC).", "rev-vdW-DF2 single point of a molecule in our DFT code, with a search for lower electronic states (11 atoms): 13 s on 8 vCPUs (AMD EPYC).", "RPBE single point of a molecule in our DFT code, with a search for lower electronic states (11 atoms): 8 s on 8 vCPUs (AMD EPYC).", "HSE06-D3(BJ) single point of a molecule in our DFT code, with a search for lower electronic states (11 atoms): 28 s on 8 vCPUs (AMD EPYC).", "rev-vdW-DF2 single point in our DFT code, with a search for lower electronic states, 2 runs (158 to 169 atoms): 143 to 386 s each on 16 vCPUs (AMD EPYC).", "RPBE single point in our DFT code, with a search for lower electronic states, 2 runs (158 to 169 atoms): 138 to 162 s each on 16 vCPUs (AMD EPYC).", "HSE06-D3(BJ) single point in our DFT code, with a search for lower electronic states (158 atoms): 40 s on one H200.", "rev-vdW-DF2 single points on 3 structures in our DFT code, with a search for lower electronic states (169 atoms): 903 s on 16 vCPUs (AMD EPYC).", "RPBE single points on 3 structures in our DFT code, with a search for lower electronic states (169 atoms): 670 s on 16 vCPUs (AMD EPYC).", "HSE06-D3(BJ) single points on 3 structures in our DFT code, with a search for lower electronic states (169 atoms): 155 s on one H100.", "r²SCAN+rVV10 force constants by finite differences in our DFT code, 4 runs (158 to 169 atoms): 803 to 6,254 s each on 16 vCPUs (AMD EPYC, Intel Xeon, Intel Xeon 6975P-C).", "r²SCAN+rVV10 force constants by finite differences in our DFT code (11 atoms): 328 s on 8 vCPUs (AMD EPYC).", "search for the lowest product with the learned potential PET-MAD and D3(BJ) (169 atoms): 536 s on 16 vCPUs (AMD EPYC).", "HSE06-D3(BJ) single point in our DFT code, with a search for lower electronic states (169 atoms): 50 s on one H100.", "ωB97M-V single point in our DFT code, with a search for lower electronic states (169 atoms): 126 s on one H100.", "single points of a molecule or a capped cluster in HSE06-D3(BJ), ωB97M-V, r²SCAN+rVV10, in a triple-zeta basis, in our DFT code, 2 runs (11 to 21 atoms): 5 to 26 s each on 8 vCPUs (AMD EPYC).", "single points of a molecule or a capped cluster in HSE06-D3(BJ), ωB97M-V, r²SCAN+rVV10, in a triple-zeta basis, in our DFT code, 3 runs (32 atoms): 43 to 54 s each on 16 vCPUs (AMD EPYC)."]}